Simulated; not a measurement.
{"formula": "BaAl4O7", "space_group": "Pmn2_1", "property": "point defect", "of": {"defect": "Cl on O's site", "site": ["O", "4b", 0.1324, 0.735, 0.8288]}, "method": {"name": "DD-RSH-CAM supercell at one k-point, with the atoms held where r²SCAN left them after a search in PBEsol, and corrected for its size", "program": "VASP 6.6.1, with our DFT code for the band gap and the permittivities, and pydefect 0.10.1 for the correction", "known_error": "Seventeen donors' levels were 0.19 eV from measured ones on average, but the six deeper than 0.1 eV were 0.4 off and the worst 1.7."}, "notes": ["In our tests on nine oxides of Zn, Cd or main-group metals, DD-RSH-CAM's gap was always wider than the measured one, by 0.7 eV on average. So this gap may be too wide, and levels may lie nearer one edge or both than is given.", "The remaining notes are on the crystal's structure and ground state.", "The gap in r²SCAN is typically 20 to 30% too narrow, by our tests."], "caution": "Some of these results are doubtful; see the notes after them.", "structure": {"cell": {"a": 12.823, "b": 5.151, "c": 4.902}, "sites": [["Ba", "2a", 0, 0.1774, 0], ["Al", "4b", 0.1188, 0.6794, 0.4802], ["Al", "4b", 0.2495, 0.1781, 0.4708], ["O", "2a", 0, 0.7966, 0.3668], ["O", "4b", 0.1324, 0.735, 0.8288], ["O", "4b", 0.1365, 0.3515, 0.4076], ["O", "4b", 0.2232, 0.8641, 0.3259]], "relaxed_in": "r²SCAN", "starting_structure": "a calculated one from the Alexandria database"}, "values": {"host_band_gap_eV": 8.38, "stable_charges": [1, -1], "transition_levels": [{"charges": "+1/-1", "above_valence_band_eV": 7.21, "below_conduction_band_eV": 1.17}]}, "ground_state": {"method": "r²SCAN", "program": "our DFT code", "energy_above_hull_meV_per_atom": 38, "magnetic_order": "none"}, "notes_on_the_results": {"notes": ["Charges from +1 to −1 were calculated, in a supercell of 96 atoms whose images lie 10.3 Å apart. There, at one mean-value k-point, away from Γ, VASP relaxed 14 defect structures with PBEsol, and then, with r²SCAN, the best at each charge that the defect held. A relaxation stops, often at its first step in the second functional, once it is predicted to gain under 4 meV more in the first or 8 meV in the second, and that gain is counted. One that runs out of steps may have up to 50 meV left. The size correction (after Kumagai and Oba) uses a static permittivity of 9.0 to 12.8 by axis. Of three sites it is on the one that is lowest at a charge of +1, by 0.76 and 1.94 eV in PBEsol. Its other charges were started only there, and on another site its levels may differ. Of the four sites that O has, only three were calculated.", "VASP then ran DD-RSH-CAM on three of the defect's structures and on the perfect cell, with the atoms held. Those are the states that were stable in r²SCAN or might become so, and the hybrid hasn't tested any other charge. The valence-band top is the perfect cell's highest level, moved by r²SCAN's step from its k-point to the true top, and the gap of 8.4 eV is DD-RSH-CAM's by our DFT code. DD-RSH-CAM's share of exact exchange falls from 100% at short range to 36% at long range, which is the inverse of the crystal's electronic permittivity, and is half way between at 0.4 Å.", "As the Fermi level rises through the gap, the defect's charge goes from +1 to −1. (+1/−1) lies 7.21 eV above the valence-band top and 1.17 eV below the conduction-band bottom. It takes more than one electron at once (negative U), and there the charge 0 lies 1.00 eV higher.", "Counting from the valence-band top, the study from r²SCAN's energies, in HSE06's gap of 6.1 eV, has (+1/−1) at 5.72 eV. That puts (+1/−1) 0.34 eV below HSE06's conduction-band bottom.", "At a charge of +1, it has 1 Al at 2.16 Å, where O had 2 Al at 1.73 Å (of which 1 Al is now 2.85 Å away), and lies 0.3 Å off the site, and one Al atom has moved 1.1 Å away from the defect's site. At a charge of −1, it has 4 Al at 2.51 to 2.97 Å, 3 O at 2.72 to 2.85 Å and 1 Ba at 2.83 Å, where O had 2 Al at 1.73 Å and 1 O at 2.78 Å (of which 1 Al is now 3.15 Å away), and lies 2.1 Å off the site, and one O atom has moved 0.9 Å away from the defect's site.", "At a charge of −1 it has moved so far that it is really an interstitial beside a vacancy. Only the nearest neighbours are listed, so longer bonds may be left out.", "The remaining notes are on the crystal's structure and ground state.", "Another structure of this formula, one built by analogy with a form of SrAl₄O₇, in space group C2/c, lies 21 meV per atom below the crystal."]}, "run_times": {"this_property": ["Our DFT code, r²SCAN DFPT permittivity and Born charges with their ground state (24 atoms, 32 k-points, further k-points of its own for the field's response): 19 s on 16 vCPUs (AMD EPYC).", "Our DFT code, RPA@r²SCAN dielectric matrix at one q-point with its ground state (24 atoms, 4 k-points, 1,351 empty bands, 150 eV screening cutoff): 1.8 min on 16 vCPUs (Intel Xeon).", "Our DFT code, DD-RSH-CAM single point (24 atoms, 18 k-points): 69 s on 16 vCPUs (Intel Xeon).", "Our DFT code, r²SCAN single point (24 atoms, 32 k-points): 23 s on 4 vCPUs (AMD EPYC).", "Our DFT code, HSE06 single point (24 atoms, 18 k-points): 61 s on 16 vCPUs (AMD EPYC).", "Our DFT code, r²SCAN single point with band energies (24 atoms, 64 k-points, bands at 4 k-points): 34 s on 4 vCPUs (AMD EPYC).", "Our DFT code, r²SCAN DFPT Γ-point phonons, permittivity and Born charges with their ground state (24 atoms, 32 k-points, further k-points of its own for the field's response): 64 s on 16 vCPUs (AMD EPYC).", "pydefect, finite-size charge corrections, 15 runs: 2 to 3 s each on 4 vCPUs, summing to 38 s.", "Its runs, timed or not, include those on the perfect crystal, and the semilocal search for the defect's structures."]}}